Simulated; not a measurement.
{"formula": "Ag2Mg3F8", "space_group": "C2/m", "property": "band gap under pressure", "method": {"name": "r²SCAN, from cells of slightly less and more volume with the shape and atoms relaxed, at 0 K", "program": "dft", "known_error": "In our tests of r²SCAN on nine mostly stiff crystals without moments, the gap's dE/d ln V was on average 1.0 eV from the measured one and its dE/dP 7 meV per GPa, though a soft crystal's error per GPa can be many times that."}, "notes": ["The remaining notes are on the crystal's structure and ground state.", "r²SCAN puts Cu's and Ag's filled d levels too high, so such a compound's gap is typically 1 to 2 eV too narrow, and can close."], "caution": "Some of these results are doubtful; see the notes after them.", "values": {"gap_slope_with_pressure_meV_per_GPa": -4.4, "gap_slope_with_log_volume_eV": 0.28, "least_direct_gap_slope_with_log_volume_eV": 0.02, "hydrostatic_bulk_modulus_GPa": 62.8}, "structure": {"cell": {"a": 11.486, "b": 6.135, "c": 5.23, "beta": 71.46}, "sites": [["Ag", "4i", 0.2755, 0, 1.1605], ["Mg", "2a", 0, 0, 0], ["Mg", "4h", 0, 0.2594, 0.5], ["F", "4i", 0.0916, 0, 0.6008], ["F", "4i", 0.3984, 0, 0.4462], ["F", "8j", 0.0969, 0.2212, 0.1163]], "relaxed_in": "r²SCAN", "starting_structure": "a calculated one from the Alexandria database"}, "ground_state": {"method": "r²SCAN", "program": "dft", "energy_above_hull_meV_per_atom": 64, "band_gap_eV": 3.0, "magnetic_order": "none"}, "notes_on_the_results": {"notes": ["With 2% less and more volume (steps of 0.02 in ln V), and the shape and atoms relaxed, the pressure changes by +1.32 and −1.19 GPa, which is a bulk modulus of 62.8 GPa. Each 1% of volume changes a by 0.41%, b by 0.30% and c by 0.21%, and the angles too.", "The r²SCAN gap changes by −4 meV when squeezed and by +7 meV when stretched, so dE/d ln V is 0.28 eV and dE/dP is −4.4 meV per GPa.", "The least direct gap changes by 0 meV when squeezed and by +1 meV when stretched, so its dE/d ln V is 0.02 eV and its dE/dP is −0.2 meV per GPa.", "A slope of under 1 eV in the volume is within the method's error, so even its sign is unsure.", "The remaining notes are on the crystal's structure and ground state.", "The crystal's relaxation moved far from the starting structure."]}, "run_times": {"this_property": ["r²SCAN relaxation in a fixed cell, 7 runs (13 atoms, 216 k-points): from 10 s (1 step) to 18 s (4 steps) on 16 vCPUs (AMD EPYC), summing to 98 s.", "r²SCAN single point with band energies, 3 runs (13 atoms, 60 k-points, bands at 64 k-points): 9 to 11 s each on 4 vCPUs (AMD EPYC), summing to 30 s.", "Together these used 28 vCPU-minutes."]}}